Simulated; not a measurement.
{"formula": "V3Cr2Ga3", "space_group": "Imm2", "property": "magnetocrystalline anisotropy and orbital moments", "method": {"name": "r²SCAN with spin–orbit coupling, in the projected form, by second variation, summed by tetrahedra", "program": "dft", "known_error": "On 20 ferromagnetic metals in our tests, given their measured structures and orders, it had the measured easy direction for 16 and the anisotropy constant within a factor of two for 10, but another order can reverse its sign. r²SCAN has no unique form for spins that can tilt. On 60 random magnets with small cells, in the DFT code but with smearing, older PAW data and coarser k-meshes, the spin–orbit part in its multicollinear form, which we trust less, differed from the projected form's by a median of 21%, and had the other sign for 6. In the projected form, second variation came within 10% of self-consistent runs for 56 of the 58 of those that had both."}, "notes": ["These values belong to the calculated collinear order, which may well not be the real one, and another order would have others.", "In the calculated order, spins are opposed in all of the Cr2–V2 pairs at 2.47 Å and in all of the Cr1–V1 pairs at 2.58 Å. An element's sites are numbered as they come in the structure. The real crystal's pattern can be another.", "The anisotropy field is 2K/M, the magnetic hardness is √(K/μ₀M²), and the bound on the energy product is for a coercivity as large as that field.", "The remaining notes are on the crystal's structure and ground state.", "r²SCAN puts the magnetic metals Cr, Fe and Co too low in energy beside many of their compounds, so one that has been made can seem unstable, most of all where that element is among its competing phases.", "r²SCAN can give a metal moments that are too large, or that the real one lacks, and can choose the wrong order.", "r²SCAN's large moments on V made several metals' volumes over 5% too large in our tests."], "caution": "Some of these results are doubtful; see the notes after them.", "values": {"anisotropy_constant_MJ_per_m3": 0.21, "anisotropy_energy_meV_per_magnetic_atom": 0.03, "easy_axis": "b", "hard_axis": "c", "direction_is_clear_of_the_k_point_error": true, "anisotropy_field_T": 2.2, "magnetic_hardness_parameter": 2.11, "bound_on_the_energy_product_kJ_per_m3": 12, "spin_magnetisation_T": 0.24, "orbital_moments_μB": {"spins along b": {"V3": -0.025, "V2": -0.019, "V1": -0.02, "Cr1": -0.014, "Cr2": -0.009}, "spins along a": {"V3": -0.025, "V2": -0.021, "V1": -0.021, "Cr1": -0.012, "Cr2": -0.01}}}, "structure": {"cell": {"a": 3.149, "b": 4.237, "c": 16.96}, "sites": [["V", "2a", 0, 0, 0], ["V", "2a", 0, 0, 0.2497], ["V", "2b", 0, 0.5, 0.111], ["Cr", "2b", 0, 0.5, 0.3793], ["Cr", "2b", 0, 0.5, 0.8621], ["Ga", "2a", 0, 0, 0.4831], ["Ga", "2a", 0, 0, 0.7515], ["Ga", "2b", 0, 0.5, 0.6257]], "relaxed_in": "r²SCAN", "starting_structure": "a calculated one from the Alexandria database"}, "ground_state": {"method": "r²SCAN", "program": "dft", "energy_above_hull_meV_per_atom": 84, "magnetic_order": "ferrimagnetic"}, "notes_on_the_results": {"notes": ["Spin–orbit coupling is added to the collinear state by second variation. In r²SCAN the spin moments within atomic spheres are V3 1.82, V2 1.77, V1 −1.79, Cr1 2.58, Cr2 −2.33 μB. The magnetic atoms are taken to be those of V3, V2, V1, Cr1 and Cr2.", "The easiest direction is b. Spins along a cost 0.0299 meV per magnetic atom more, and along c, the hardest, 0.0683. The barrier between the first two is K = 0.211 MJ/m³, to within about 0.033 from the k-points and how they are summed.", "In meV per magnetic atom, the energy along a less that along b is made of +0.0367 from spin–orbit coupling in second variation with smearing, +0.0015 from removing the smearing and −0.0083 from the dipolar fields between the atoms (without a sample's shape). Half the change in each element's spin–orbit energy is V +0.0128, Cr +0.0173, Ga +0.0066. That splits what two elements cause together equally between them, and would add up to the first part if second order were exact.", "Orbital moments are means over a site's atoms, projected on orthogonalised (Löwdin) atomic orbitals, in second variation, and positive where parallel to the atom's spin.", "The dipolar part is summed over the spin density of the run without spin–orbit coupling. It leaves out each atom's field on itself, taking an atom to be all the points that lie nearest to it. With touching spheres as the atoms, it would be −0.0078 meV per magnetic atom, in place of −0.0083.", "In its projected form, r²SCAN sees the spin density only along the direction that is being tested, so a tilt of the spins away from that direction has no exchange field.", "The finest k-mesh has 3,200 points. The directions' energies are summed on it by tetrahedra, which have no smearing but converge more slowly with the k-mesh. The density, the spin and orbital moments and the elements' shares have a Gaussian smearing of 0.1 eV. The PAW data and the cutoff, of 528 eV, are the defaults of the DFT code.", "The anisotropy is for 0 K, and includes the dipolar energy. We haven't tested the orbital moments against measurements. The anisotropy belongs to the distorted crystal, and can be quite different in space group C2/m, with which the relaxation began.", "The remaining notes are on the crystal's structure and ground state.", "The crystal's relaxation began in space group C2/m with 8 atoms in the primitive cell, and didn't keep that symmetry."]}, "run_times": {"this_property": ["r²SCAN single point (8 atoms, 400 k-points, spin-polarised): 1.9 min on 4 vCPUs (Intel Xeon).", "NumPy and SciPy, dipolar sum over the spin density: 8 s on 4 vCPUs (Intel Xeon).", "r²SCAN single point with force-theorem magnetic anisotropy, continued from the converged state (8 atoms, 400 k-points, 3,200-point k-mesh for the non-self-consistent bands, spin-polarised): 21 min on 4 vCPUs (Intel Xeon).", "Together these used 92 vCPU-minutes."]}}